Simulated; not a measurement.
{"material": "amorphous TiZrO₄ on Si", "family": "amorphous insulators on silicon, germanium and other cubic channels", "design": {"channel": "Si", "host": "Ti", "guest": "Zr", "share": 0.5, "nitrogen": 0}, "what": "one periodic stack of amorphous TiZrO₄ and Si(001), with two interfaces", "formula": "Ti19Zr19O92Si88", "method": "A stack is periodic, with two abrupt interfaces on Si(001), and has no native oxide, interlayer, hydrogen or fixed charge. The insulator has just enough extra anions to take the electrons of the faces' cut bonds. The insulator was melted and quenched between the faces by the learned potential PET-MAD, with every mass set to 25 u, under restraints that keep the channel whole, its back bonds free of anions, the anions apart and the film unpolarised. Then r²SCAN relaxed it for up to about eight steps at one k-point, with the channel's inner planes held, and lined up the two sides by the potentials at their atoms. The insulator's edges are medians over 6 cells of the glass alone, which PET-MAD quenched and r²SCAN relaxed. They are from PBE0 with 1/ε∞ of exact exchange, in one snapshot of PET-MAD's zero-point and 300 K vibrations. The channel's edges are HSE06's at r²SCAN's lattice, with the valence edge raised as spin–orbit coupling raises r²SCAN's. The code is our DFT code, but for the channel's lattice and spin–orbit shift and the glass's ε∞, which are VASP's.", "check_against_measurements": {"summary": "This method failed its check, against internal photoemission from one group on 12 channels and photoemission from seven groups on silicon. Between channels, a change in the insulator's conduction edge over the channel's valence edge was 0.68 eV off (root mean square), where 0.5 was allowed and predicting no change gives 0.70. A change of insulator was 0.69 eV off for electrons, against 0.64, and 0.87 for holes, against 0.92. Without silica, both were about twice as far off as predicting no change. Against internal photoemission, the conduction edges of insulators other than silica lay 0.5 eV too low on silicon, on average, and 0.5 eV too high on germanium. Barriers for holes were 0.7 eV too high on average, and Al₂O₃'s and HfO₂'s on silicon 0.9 to 2.3 eV too high. Nine of the alloy channels weren't compared, SiGe among them. The channel's gap, which the barrier for electrons subtracts, is unchecked, as are the density, the permittivity and the bonds.", "properties": {}}, "caveats": ["The potential feels no long-range field, and it sets where the ions near the interface end up, and so the interface's dipole. Melting eight pairs again in r²SCAN moved their mean barriers by up to 0.7 eV, and the standard errors leave that out.", "A stack has a gap if r²SCAN gives it over 0.3 eV at its one k-point. The others are averaged in, and the mean is unsound if they are the majority.", "By our own rule, a cell is partly crystallised if its cations' strongest Bragg peak is over half a perfect crystal's. Glassy ones have 0.15 to 0.4 of it, and some lie between.", "The hybrid's gaps of these glasses can miss those of real films by about 2 eV either way. Silica's is 9.9 eV against a measured 8.9 (Afanas'ev and Stesmans, 2000)."], "against_photoemission": "This very pair wasn't compared. In the check's TiO₂ on Si, the barrier for holes is 1.13 eV above one group's measured value. In the check's ZrO₂ on Si, the insulator's conduction edge over the channel's valence edge is 0.57 eV below the median of 3 series of measurements (whose values span 1.0 eV), and the barrier for holes is 0.30 eV above the median of 3 series of measurements (whose values span 0.6 eV). This design may miss by another amount.", "this_stack": {"electron_barrier_ev": 0.354, "hole_barrier_ev": 3.565, "r2scan_gap_at_one_k_point_ev": 0.353}, "mean_of_all_stacks": {"electron_barrier_ev": 0.353, "hole_barrier_ev": 3.566, "percent_with_a_gap": 70.0}, "partly_crystallised": false, "strongest_bragg_peak_of_the_cations": 0.273, "mean_atom_of_the_channel_faces": {"bonds_to_insulator_anions": 2.0, "bonds_to_insulator_cations": 0.0, "bonds_along_the_face": 0.0, "share_with_under_four_bonds": 0.0}, "largest_force_left_ev_angstrom": 0.094, "quench_ps": 13.8, "structure_from_learned_potential": {"lattice_angstrom": [[10.88, 0.0, 0.0], [0.0, 10.88, 0.0], [0.0, 0.0, 30.857]], "sites_fractional": [["Si", 0.98, 0.9839, 0.4464], ["Si", 0.2837, 0.2614, 0.4397], ["Si", 0.9899, 0.4733, 0.4533], ["Si", 0.2751, 0.7714, 0.4392], ["Si", 0.4758, 0.9802, 0.4324], ["Si", 0.7739, 0.2763, 0.4386], ["Si", 0.4737, 0.4822, 0.4422], ["Si", 0.779, 0.774, 0.4403], ["Si", 0.1291, 0.374, 0.4024], ["Si", 0.3766, 0.1269, 0.3906], ["Si", 0.1234, 0.8789, 0.3997], ["Si", 0.3736, 0.6231, 0.396], ["Si", 0.6261, 0.3835, 0.3981], ["Si", 0.8789, 0.1251, 0.3985], ["Si", 0.6314, 0.8731, 0.3958], ["Si", 0.8896, 0.623, 0.4024], ["Si", 0.0045, 0.2516, 0.3548], ["Si", 0.2449, 0.9995, 0.352], ["Si", 0.0037, 0.7498, 0.3546], ["Si", 0.2457, 0.4985, 0.3538], ["Si", 0.507, 0.2552, 0.3517], ["Si", 0.7523, 0.0036, 0.3528], ["Si", 0.5023, 0.7479, 0.3527], ["Si", 0.7555, 0.5068, 0.3549], ["Si", 0.125, 0.125, 0.3085], ["Si", 0.375, 0.375, 0.3085], ["Si", 0.125, 0.625, 0.3085], ["Si", 0.375, 0.875, 0.3085], ["Si", 0.625, 0.125, 0.3085], ["Si", 0.875, 0.375, 0.3085], ["Si", 0.625, 0.625, 0.3085], ["Si", 0.875, 0.875, 0.3085], ["Si", 0.0, 0.0, 0.2644], ["Si", 0.25, 0.25, 0.2644], ["Si", 0.0, 0.5, 0.2644], ["Si", 0.25, 0.75, 0.2644], ["Si", 0.5, 0.0, 0.2644], ["Si", 0.75, 0.25, 0.2644], ["Si", 0.5, 0.5, 0.2644], ["Si", 0.75, 0.75, 0.2644], ["Si", 0.125, 0.375, 0.2204], ["Si", 0.375, 0.125, 0.2204], ["Si", 0.125, 0.875, 0.2204], ["Si", 0.375, 0.625, 0.2204], ["Si", 0.625, 0.375, 0.2204], ["Si", 0.875, 0.125, 0.2204], ["Si", 0.625, 0.875, 0.2204], ["Si", 0.875, 0.625, 0.2204], ["Si", 0.0, 0.25, 0.1763], ["Si", 0.25, 0.0, 0.1763], ["Si", 0.0, 0.75, 0.1763], ["Si", 0.25, 0.5, 0.1763], ["Si", 0.5, 0.25, 0.1763], ["Si", 0.75, 0.0, 0.1763], ["Si", 0.5, 0.75, 0.1763], ["Si", 0.75, 0.5, 0.1763], ["Si", 0.125, 0.125, 0.1322], ["Si", 0.375, 0.375, 0.1322], ["Si", 0.125, 0.625, 0.1322], ["Si", 0.375, 0.875, 0.1322], ["Si", 0.625, 0.125, 0.1322], ["Si", 0.875, 0.375, 0.1322], ["Si", 0.625, 0.625, 0.1322], ["Si", 0.875, 0.875, 0.1322], ["Si", 0.997, 1.0, 0.088], ["Si", 0.245, 0.2575, 0.0875], ["Si", 0.9972, 0.5009, 0.0869], ["Si", 0.2506, 0.7506, 0.0869], ["Si", 0.4972, 0.0001, 0.0881], ["Si", 0.7499, 0.254, 0.0888], ["Si", 0.4934, 0.5028, 0.0863], ["Si", 0.7461, 0.7569, 0.0887], ["Si", 0.1184, 0.3772, 0.0402], ["Si", 0.3717, 0.1297, 0.0463], ["Si", 0.1252, 0.8785, 0.0438], ["Si", 0.3659, 0.6246, 0.0388], ["Si", 0.6274, 0.3799, 0.0446], ["Si", 0.8711, 0.1271, 0.045], ["Si", 0.6243, 0.88, 0.0428], ["Si", 0.87, 0.6333, 0.0457], ["Si", 0.0089, 0.2279, 0.9983], ["Si", 0.2257, 0.031, 0.0022], ["Si", 0.0098, 0.7399, 0.0018], ["Si", 0.2137, 0.5214, 0.9925], ["Si", 0.5179, 0.234, 0.0045], ["Si", 0.7275, 0.03, 0.9992], ["Si", 0.5197, 0.7338, 0.0], ["Si", 0.7285, 0.5306, 0.0013], ["O", 0.9284, 0.1185, 0.6858], ["Ti", 0.3383, 0.8485, 0.927], ["Zr", 0.3153, 0.9204, 0.6157], ["O", 0.4944, 0.1797, 0.6517], ["O", 0.588, 0.154, 0.7921], ["O", 0.6646, 0.8944, 0.7897], ["O", 0.5316, 0.6945, 0.7001], ["O", 0.9954, 0.426, 0.7464], ["O", 0.0287, 0.4914, 0.5042], ["O", 0.0646, 0.0252, 0.8978], ["O", 0.335, 0.3225, 0.6221], ["O", 0.9213, 0.833, 0.7515], ["O", 0.2213, 0.7406, 0.9311], ["O", 0.3241, 0.7609, 0.5852], ["O", 0.7997, 0.0318, 0.8559], ["O", 0.2668, 0.0127, 0.5645], ["O", 0.4559, 0.2998, 0.963], ["O", 0.8775, 0.3745, 0.454], ["Ti", 0.188, 0.4167, 0.8888], ["O", 0.4985, 0.0141, 0.7182], ["Ti", 0.0573, 0.4346, 0.5622], ["O", 0.873, 0.6145, 0.7996], ["O", 0.4108, 0.9434, 0.7897], ["O", 0.1633, 0.4441, 0.8299], ["Zr", 0.5386, 0.8502, 0.7448], ["O", 0.5104, 0.5506, 0.4873], ["Ti", 0.7923, 0.4822, 0.5965], ["Zr", 0.0518, 0.4766, 0.6823], ["Ti", 0.7684, 0.4844, 0.8063], ["O", 0.1361, 0.8684, 0.6373], ["O", 0.5128, 0.0548, 0.4756], ["O", 0.7023, 0.9206, 0.7019], ["O", 0.4123, 0.7201, 0.7701], ["Zr", 0.9721, 0.7506, 0.6132], ["Ti", 0.8604, 0.9556, 0.7163], ["O", 0.685, 0.0162, 0.5405], ["O", 0.9408, 0.2636, 0.9533], ["Zr", 0.0973, 0.7919, 0.709], ["O", 0.0323, 0.4969, 0.903], ["O", 0.2858, 0.0953, 0.7322], ["O", 0.362, 0.5517, 0.668], ["Zr", 0.2299, 0.0864, 0.8691], ["O", 0.9222, 0.7897, 0.8717], ["O", 0.9379, 0.5719, 0.5936], ["O", 0.9106, 0.3476, 0.6737], ["Ti", 0.338, 0.6349, 0.7217], ["O", 0.3525, 0.4898, 0.7718], ["O", 0.2306, 0.0788, 0.6504], ["Zr", 0.8377, 0.3664, 0.9134], ["O", 0.0943, 0.6187, 0.9855], ["O", 0.3821, 0.3678, 0.4549], ["O", 0.7531, 0.3564, 0.7632], ["O", 0.7899, 0.4912, 0.9555], ["Ti", 0.6209, 0.6344, 0.5212], ["O", 0.5121, 0.2298, 0.5482], ["Ti", 0.1524, 0.0752, 0.7679], ["O", 0.1314, 0.7128, 0.8491], ["O", 0.6207, 0.628, 0.9885], ["Zr", 0.904, 0.9549, 0.9038], ["O", 0.0308, 0.0372, 0.4922], ["Zr", 0.9027, 0.2596, 0.735], ["Zr", 0.1752, 0.4039, 0.769], ["Ti", 0.4344, 0.5338, 0.8234], ["O", 0.1748, 0.5677, 0.7259], ["O", 0.7948, 0.99, 0.9551], ["O", 0.4067, 0.1367, 0.8861], ["Zr", 0.4912, 0.2853, 0.9007], ["O", 0.5103, 0.9384, 0.6297], ["O", 0.1758, 0.2582, 0.892], ["Zr", 0.3213, 0.2181, 0.6825], ["O", 0.94, 0.889, 0.6676], ["O", 0.9674, 0.7936, 0.9542], ["O", 0.2352, 0.5326, 0.5601], ["O", 0.7097, 0.5779, 0.6381], ["Ti", 0.7195, 0.045, 0.8048], ["O", 0.2442, 0.1821, 0.4818], ["Ti", 0.222, 0.6963, 0.5445], ["O", 0.5818, 0.4304, 0.6959], ["Zr", 0.059, 0.68, 0.9083], ["O", 0.0874, 0.9829, 0.7208], ["O", 0.2871, 0.1651, 0.808], ["O", 0.6962, 0.1943, 0.701], ["O", 0.7062, 0.3271, 0.6145], ["O", 0.9158, 0.3476, 0.5839], ["O", 0.714, 0.5173, 0.5476], ["Ti", 0.3079, 0.4852, 0.6151], ["O", 0.2494, 0.4748, 0.9445], ["Ti", 0.4212, 0.1084, 0.7743], ["O", 0.816, 0.816, 0.5943], ["O", 0.1924, 0.3353, 0.7019], ["Ti", 0.6013, 0.0507, 0.6696], ["O", 0.4772, 0.7937, 0.9543], ["O", 0.3968, 0.4171, 0.8668], ["O", 0.6052, 0.521, 0.8164], ["Ti", 0.6064, 0.1362, 0.5126], ["O", 0.6177, 0.1294, 0.9883], ["O", 0.1502, 0.9741, 0.8152], ["Zr", 0.152, 0.1203, 0.5314], ["O", 0.875, 0.8798, 0.4572], ["O", 0.3806, 0.6687, 0.8501], ["Ti", 0.6087, 0.2998, 0.732], ["Ti", 0.0641, 0.026, 0.6541], ["O", 0.2879, 0.9826, 0.9576], ["O", 0.1192, 0.1291, 0.9885], ["Zr", 0.6606, 0.8979, 0.5866], ["Zr", 0.9814, 0.7542, 0.8092], ["O", 0.6749, 0.2908, 0.9045], ["O", 0.1351, 0.4584, 0.6251], ["O", 0.4896, 0.4938, 0.6045], ["O", 0.7167, 0.226, 0.4836], ["O", 0.0012, 0.1008, 0.6057], ["O", 0.8369, 0.4065, 0.8494], ["O", 0.1279, 0.2908, 0.5527], ["O", 0.4432, 0.2584, 0.7357], ["O", 0.2829, 0.7785, 0.6985], ["O", 0.3184, 0.9098, 0.8722], ["O", 0.0635, 0.2182, 0.7698], ["Zr", 0.5248, 0.3081, 0.604], ["Zr", 0.2878, 0.8028, 0.8166], ["O", 0.7251, 0.0644, 0.627], ["O", 0.0073, 0.658, 0.6729], ["O", 0.717, 0.7116, 0.4826], ["O", 0.8394, 0.0834, 0.7635], ["O", 0.5754, 0.7561, 0.5572], ["O", 0.2367, 0.719, 0.4862], ["Zr", 0.8558, 0.2094, 0.6286], ["Ti", 0.5579, 0.565, 0.6622], ["O", 0.1445, 0.7643, 0.7722], ["O", 0.3795, 0.8758, 0.4489], ["O", 0.0778, 0.756, 0.5602]]}, "structure_after_r2scan": {"lattice_angstrom": [[10.88, 0.0, 0.0], [0.0, 10.88, 0.0], [0.0, 0.0, 30.857]], "sites_fractional": [["Si", 0.9794, 0.9817, 0.4445], ["Si", 0.2855, 0.2601, 0.4383], ["Si", 0.989, 0.469, 0.4515], ["Si", 0.2755, 0.7696, 0.4377], ["Si", 0.4755, 0.9777, 0.4323], ["Si", 0.7727, 0.2728, 0.4385], ["Si", 0.4741, 0.4807, 0.4412], ["Si", 0.7799, 0.7714, 0.4396], ["Si", 0.1291, 0.3712, 0.4021], ["Si", 0.3784, 0.1247, 0.3903], ["Si", 0.1237, 0.8777, 0.3993], ["Si", 0.3743, 0.6218, 0.3955], ["Si", 0.6263, 0.3811, 0.3982], ["Si", 0.8778, 0.1238, 0.3982], ["Si", 0.6312, 0.8712, 0.3963], ["Si", 0.8901, 0.6207, 0.4022], ["Si", 0.0033, 0.2505, 0.3543], ["Si", 0.2451, 0.9988, 0.3516], ["Si", 0.0031, 0.749, 0.3541], ["Si", 0.2455, 0.4975, 0.3534], ["Si", 0.507, 0.2547, 0.3514], ["Si", 0.7512, 0.0021, 0.3527], ["Si", 0.5022, 0.7478, 0.3524], ["Si", 0.755, 0.5053, 0.3546], ["Si", 0.125, 0.125, 0.3085], ["Si", 0.375, 0.375, 0.3085], ["Si", 0.125, 0.625, 0.3085], ["Si", 0.375, 0.875, 0.3085], ["Si", 0.625, 0.125, 0.3085], ["Si", 0.875, 0.375, 0.3085], ["Si", 0.625, 0.625, 0.3085], ["Si", 0.875, 0.875, 0.3085], ["Si", 0.0, 0.0, 0.2644], ["Si", 0.25, 0.25, 0.2644], ["Si", 0.0, 0.5, 0.2644], ["Si", 0.25, 0.75, 0.2644], ["Si", 0.5, 0.0, 0.2644], ["Si", 0.75, 0.25, 0.2644], ["Si", 0.5, 0.5, 0.2644], ["Si", 0.75, 0.75, 0.2644], ["Si", 0.125, 0.375, 0.2204], ["Si", 0.375, 0.125, 0.2204], ["Si", 0.125, 0.875, 0.2204], ["Si", 0.375, 0.625, 0.2204], ["Si", 0.625, 0.375, 0.2204], ["Si", 0.875, 0.125, 0.2204], ["Si", 0.625, 0.875, 0.2204], ["Si", 0.875, 0.625, 0.2204], ["Si", 0.0, 0.25, 0.1763], ["Si", 0.25, 0.0, 0.1763], ["Si", 0.0, 0.75, 0.1763], ["Si", 0.25, 0.5, 0.1763], ["Si", 0.5, 0.25, 0.1763], ["Si", 0.75, 0.0, 0.1763], ["Si", 0.5, 0.75, 0.1763], ["Si", 0.75, 0.5, 0.1763], ["Si", 0.125, 0.125, 0.1322], ["Si", 0.375, 0.375, 0.1322], ["Si", 0.125, 0.625, 0.1322], ["Si", 0.375, 0.875, 0.1322], ["Si", 0.625, 0.125, 0.1322], ["Si", 0.875, 0.375, 0.1322], ["Si", 0.625, 0.625, 0.1322], ["Si", 0.875, 0.875, 0.1322], ["Si", 0.9981, 0.9983, 0.088], ["Si", 0.2475, 0.2539, 0.0873], ["Si", 0.9986, 0.4994, 0.0872], ["Si", 0.252, 0.7481, 0.0866], ["Si", 0.4967, 0.0003, 0.0878], ["Si", 0.7504, 0.253, 0.0889], ["Si", 0.4943, 0.5011, 0.0862], ["Si", 0.7472, 0.7548, 0.0889], ["Si", 0.1186, 0.3727, 0.0407], ["Si", 0.3725, 0.128, 0.0439], ["Si", 0.126, 0.8747, 0.0434], ["Si", 0.3656, 0.6201, 0.0378], ["Si", 0.6269, 0.377, 0.0443], ["Si", 0.87, 0.1242, 0.0453], ["Si", 0.6234, 0.8772, 0.0435], ["Si", 0.8683, 0.6272, 0.0456], ["Si", 0.009, 0.2242, 0.9996], ["Si", 0.2244, 0.027, 0.001], ["Si", 0.0109, 0.7314, 0.0034], ["Si", 0.2128, 0.5128, 0.9923], ["Si", 0.5205, 0.2332, 0.0026], ["Si", 0.7262, 0.0257, 0.0005], ["Si", 0.5214, 0.7302, 0.0011], ["Si", 0.7268, 0.5253, 0.0006], ["O", 0.9377, 0.1009, 0.6878], ["Ti", 0.3392, 0.8403, 0.9283], ["Zr", 0.321, 0.9143, 0.6128], ["O", 0.5052, 0.1682, 0.6541], ["O", 0.5838, 0.109, 0.8071], ["O", 0.6716, 0.8643, 0.7878], ["O", 0.5337, 0.6769, 0.6977], ["O", 0.0019, 0.409, 0.7472], ["O", 0.0304, 0.4854, 0.5028], ["O", 0.0656, 0.9999, 0.9004], ["O", 0.3437, 0.3112, 0.6246], ["O", 0.9293, 0.8239, 0.752], ["O", 0.2241, 0.7303, 0.9326], ["O", 0.3316, 0.7558, 0.5817], ["O", 0.8083, 0.9947, 0.8557], ["O", 0.2716, 0.0078, 0.5629], ["O", 0.4684, 0.3007, 0.9592], ["O", 0.8752, 0.3719, 0.4544], ["Ti", 0.1669, 0.3973, 0.8911], ["O", 0.512, 0.9999, 0.7198], ["Ti", 0.0611, 0.4273, 0.5602], ["O", 0.8894, 0.6066, 0.7981], ["O", 0.4104, 0.9172, 0.7869], ["O", 0.1828, 0.4262, 0.8325], ["Zr", 0.5422, 0.8288, 0.7441], ["O", 0.5112, 0.5496, 0.4867], ["Ti", 0.7994, 0.4696, 0.5933], ["Zr", 0.0628, 0.4606, 0.6828], ["Ti", 0.7789, 0.4801, 0.802], ["O", 0.1476, 0.8584, 0.6371], ["O", 0.5117, 0.0537, 0.4757], ["O", 0.71, 0.9036, 0.6993], ["O", 0.4208, 0.6948, 0.7699], ["Zr", 0.9816, 0.7396, 0.6133], ["Ti", 0.8646, 0.9418, 0.7166], ["O", 0.6923, 0.9981, 0.5371], ["O", 0.945, 0.2638, 0.954], ["Zr", 0.1052, 0.7774, 0.7105], ["O", 0.0186, 0.4807, 0.9014], ["O", 0.2971, 0.0921, 0.7349], ["O", 0.3583, 0.5477, 0.6635], ["Zr", 0.2299, 0.067, 0.8738], ["O", 0.9271, 0.7675, 0.8745], ["O", 0.9434, 0.5629, 0.5915], ["O", 0.9227, 0.3303, 0.6746], ["Ti", 0.3455, 0.6163, 0.7211], ["O", 0.3611, 0.4674, 0.7683], ["O", 0.2421, 0.0688, 0.6517], ["Zr", 0.8407, 0.3593, 0.9129], ["O", 0.0918, 0.6091, 0.9845], ["O", 0.3816, 0.3675, 0.4547], ["O", 0.7544, 0.3511, 0.7577], ["O", 0.7829, 0.4823, 0.954], ["Ti", 0.6276, 0.6247, 0.5202], ["O", 0.5214, 0.2082, 0.553], ["Ti", 0.1622, 0.0588, 0.7706], ["O", 0.1363, 0.6966, 0.8513], ["O", 0.6227, 0.6266, 0.9875], ["Zr", 0.9055, 0.9318, 0.9083], ["O", 0.0315, 0.0352, 0.4906], ["Zr", 0.9066, 0.2422, 0.7356], ["Zr", 0.181, 0.3904, 0.7702], ["Ti", 0.452, 0.517, 0.8185], ["O", 0.1802, 0.5537, 0.7273], ["O", 0.7937, 0.9808, 0.9566], ["O", 0.4009, 0.1217, 0.8911], ["Zr", 0.5097, 0.2607, 0.8983], ["O", 0.5177, 0.9282, 0.6287], ["O", 0.1607, 0.2376, 0.8911], ["Zr", 0.334, 0.2042, 0.6848], ["O", 0.9528, 0.8746, 0.6691], ["O", 0.9685, 0.7827, 0.9551], ["O", 0.2314, 0.5253, 0.5597], ["O", 0.7109, 0.5672, 0.6344], ["Ti", 0.7234, 0.0137, 0.8069], ["O", 0.249, 0.1783, 0.4806], ["Ti", 0.2259, 0.6893, 0.5426], ["O", 0.5691, 0.4108, 0.6815], ["Zr", 0.0615, 0.6658, 0.9105], ["O", 0.106, 0.9684, 0.7217], ["O", 0.2962, 0.1347, 0.8115], ["O", 0.7145, 0.1863, 0.697], ["O", 0.7153, 0.3163, 0.6133], ["O", 0.9219, 0.3368, 0.5839], ["O", 0.7218, 0.5021, 0.5442], ["Ti", 0.3081, 0.4715, 0.6133], ["O", 0.2394, 0.4659, 0.9422], ["Ti", 0.4326, 0.0867, 0.7778], ["O", 0.8267, 0.8077, 0.595], ["O", 0.2053, 0.324, 0.7036], ["Ti", 0.6077, 0.0323, 0.6686], ["O", 0.4795, 0.7937, 0.9554], ["O", 0.45, 0.3904, 0.857], ["O", 0.6205, 0.5309, 0.8066], ["Ti", 0.6118, 0.1248, 0.5131], ["O", 0.6184, 0.1254, 0.9871], ["O", 0.1454, 0.9559, 0.8171], ["Zr", 0.1558, 0.1142, 0.5288], ["O", 0.8748, 0.8782, 0.4564], ["O", 0.3846, 0.6411, 0.8485], ["Ti", 0.6201, 0.3, 0.7221], ["Ti", 0.0752, 0.0133, 0.656], ["O", 0.2791, 0.9794, 0.9542], ["O", 0.1181, 0.1256, 0.9878], ["Zr", 0.6711, 0.8865, 0.5851], ["Zr", 0.9892, 0.75, 0.8116], ["O", 0.6923, 0.2605, 0.9036], ["O", 0.1381, 0.4388, 0.6246], ["O", 0.4885, 0.4846, 0.5995], ["O", 0.7169, 0.2205, 0.484], ["O", 0.0094, 0.0906, 0.6085], ["O", 0.8287, 0.3989, 0.847], ["O", 0.1318, 0.2836, 0.5506], ["O", 0.4741, 0.2378, 0.7396], ["O", 0.2895, 0.763, 0.7013], ["O", 0.3256, 0.89, 0.8717], ["O", 0.0697, 0.1998, 0.7704], ["Zr", 0.5319, 0.2993, 0.6062], ["Zr", 0.2947, 0.7788, 0.8183], ["O", 0.7317, 0.0507, 0.6261], ["O", 0.0217, 0.6429, 0.6717], ["O", 0.7211, 0.7087, 0.4829], ["O", 0.8346, 0.0691, 0.7637], ["O", 0.5863, 0.7384, 0.56], ["O", 0.2354, 0.7124, 0.4844], ["Zr", 0.8622, 0.1975, 0.6296], ["Ti", 0.5565, 0.5607, 0.6542], ["O", 0.1503, 0.7484, 0.7739], ["O", 0.3785, 0.8743, 0.4496], ["O", 0.0845, 0.7515, 0.5599]]}, "definitions": "The barrier for holes is the channel's valence edge less the insulator's, and that for electrons is the insulator's conduction edge less the channel's. By our own rule, the glass's valence edge passes over one filled level for every 20 anions, which in oxides usually puts it 0.2 to 0.7 eV under the highest, and with nitrogen can put it further. Its conduction edge passes over up to as many empty levels that are spread over fewer than ten atoms.", "run_times": ["r²SCAN and HSE06 on the channel's crystal in our DFT code (8 atoms): 26 s on 16 vCPUs (Intel Xeon).", "melt, quench and vibrations of the glass with PET-MAD, 6 runs (102 atoms): 2,194 to 2,391 s each on 4 vCPUs (AMD EPYC).", "r²SCAN relaxation of the glass in our DFT code, 6 runs (102 atoms): 197 to 499 s each on 16 vCPUs (AMD EPYC, Intel Xeon).", "levels of the glass in our DFT code, once with HSE06 and twice with dielectric-dependent PBE0, 6 runs (102 atoms): 235 to 351 s each on 16 vCPUs (AMD EPYC, Intel Xeon).", "melt and quench of the insulator on the channel with PET-MAD, 10 runs (218 atoms): 536 to 1,252 s each on 16 vCPUs (AMD EPYC, Intel Xeon).", "r²SCAN relaxation of the stack in our DFT code, 10 runs (218 atoms): 169 to 551 s each on 16 vCPUs (AMD EPYC, Intel Xeon)."]}